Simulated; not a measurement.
{"formula": "Ta5Mn4Rh", "space_group": "P4/mmm", "property": "Bader charges", "method": {"name": "r²SCAN, with Bader's analysis of the density", "program": "our DFT code", "known_error": "In our tests on over 100 crystals, our DFT code's and VASP's mean charges of an element differed by 0.01 e in the median, and by about 0.3 e at most, in perchlorates, where our DFT code's match a calculation with all the electrons."}, "notes": ["Sites are numbered by element in the order of the structure's list, and are given only where an element's atoms differ by 0.05 e or more.", "A Bader charge is not an oxidation state: in a salt it's usually smaller, and in an alloy it also counts how the atoms share the space.", "Our own script averages the atoms' charges, and gives any maximum of the density on a bond between two like atoms of a non-metal or metalloid to those atoms.", "Electrons between the atoms, as in an electride, count as an atom's unless the density has a maximum there.", "The values leave out spin–orbit coupling.", "The remaining notes are on the crystal's structure and ground state.", "The magnetic orders were compared without spin–orbit coupling, which is strong on Rh, and can change which is lowest."], "caution": "The crystal's structure or ground state is in some doubt; see the notes after the results.", "structure": {"cell": {"a": 3.042, "c": 15.653}, "sites": [["Ta", "1a", 0, 0, 0], ["Ta", "2g", 0, 0, 0.1942], ["Ta", "2g", 0, 0, 0.388], ["Mn", "2h", 0.5, 0.5, 0.0973], ["Mn", "2h", 0.5, 0.5, 0.293], ["Rh", "1d", 0.5, 0.5, 0.5]], "relaxed_in": "r²SCAN", "starting_structure": "a calculated one from the Alexandria database"}, "values": {"mean_charges_e": {"Ta": 0.81, "Mn": -0.72, "Rh": -1.18}, "charges_of_unlike_sites_e": {"Ta1": 0.76, "Ta2": 0.74, "Ta3": 0.91}, "mean_basin_volumes_Å3": {"Ta": 14.4, "Mn": 13.6, "Rh": 18.2}}, "ground_state": {"method": "r²SCAN", "program": "our DFT code", "energy_above_hull_meV_per_atom": 56, "magnetic_order": "ferromagnetic", "kind_of_order_is_decided_in_this_method": false}, "notes_on_the_results": {"notes": ["The remaining notes are on the crystal's structure and ground state.", "The magnetic order is undecided, since the lowest states are too close to rank with confidence. DFT often gives a metal weak moments that the real one lacks, so this one's may not be real."]}, "run_times": {"this_property": ["Our DFT code, r²SCAN single point with Bader charges (10 atoms, 576 k-points, spin-polarised): 2.1 min on 4 vCPUs (AMD EPYC)."]}}